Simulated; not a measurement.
{"formula": "NbPtGe", "space_group": "P-62m", "property": "plasma frequency and Fermi velocity", "method": {"name": "r²SCAN", "program": "Our DFT code and BoltzTraP2 26.3.1", "known_error": "In our tests on 28 metals, its plasma frequencies missed the measured ones by 13% in the median and were mostly too high, most of all in the magnets Fe and FeSn, at 1.7 and 2.6 times the measured."}, "notes": ["BoltzTraP2 interpolated the bands from 2207 irreducible k-points. The sums over the Fermi surface are at 300 K, without spin–orbit coupling, averaged over magnetic domains. The plasma frequency is Drude's, unscreened. All electrons are taken to have one mean free path λ, which isn't calculated. Correlations that make electrons heavier are left out.", "These are the figures of the magnetic order that is given, and can change much with that order.", "The remaining notes are on the crystal's structure and ground state.", "r²SCAN can give a metal moments that are too large, or that the real one lacks, and can choose the wrong order."], "caution": "The crystal's structure or ground state is in some doubt; see the notes after the results.", "structure": {"cell": {"a": 6.532, "c": 3.925}, "sites": [["Nb", "3f", 0.4112, 0, 0], ["Pt", "3g", 0.7404, 0, 0.5], ["Ge", "1a", 0, 0, 0], ["Ge", "2d", "1/3", "2/3", 0.5]], "relaxed_in": "r²SCAN", "starting_structure": "a calculated one from the Open Quantum Materials Database"}, "values": {"plasma_frequency_eV": 1.32, "rms_fermi_velocity_1e5_m_per_s": 2.0, "resistivity_times_mean_free_path_1e-16_ohm_m2": 66.7, "lowest_plasma_frequency_eV": 1.22, "highest_plasma_frequency_eV": 1.49, "resistivity_times_mean_free_path_along_best_axis_1e-16_ohm_m2": 50.1, "resistivity_times_mean_free_path_along_worst_axis_1e-16_ohm_m2": 80.0}, "ground_state": {"method": "r²SCAN", "program": "our DFT code", "energy_above_hull_meV_per_atom": 41, "magnetic_order": "antiferromagnetic"}, "repeats": [{"of": "a sum over the Fermi surface", "report": ["Fermi surface at 300 K, on the structure that our DFT code relaxed, by BoltzTraP2 on VASP's bands in r²SCAN without spin–orbit coupling, averaged over magnetic domains.", "The plasma frequency is 1.23 eV in the ab plane and 1.52 along c, with a root mean square of 1.34. The root-mean-square velocity is 1.99 × 10⁵ m/s. On its own k-mesh and at 300 K, this sum has 0.28 states per eV and atom at the Fermi level.", "With one mean free path for all electrons, the resistivity times that path is 78.0 × 10⁻¹⁶ Ω m² in the ab plane and 48.6 along c, with a harmonic mean of 64.9.", "Each run chooses its own uniform k-mesh, which here has 15,552 points, so part of any difference from another run may be the mesh's."], "run_times": {"this_calculation": ["BoltzTraP2, band interpolation and Boltzmann transport, 5 runs (18 atoms, 14 bands): from 7 s (306 irreducible k-points) to 44 s (2,207 irreducible k-points) on 4 vCPUs (AMD EPYC), summing to 76 s."]}}], "notes_on_the_results": {"notes": ["The plasma frequency is 1.22 eV in the ab plane and 1.49 along c, with a root mean square of 1.32. On their own k-mesh, these sums have 0.27 states per eV and atom at the Fermi level.", "The resistivity times λ is 80.0 × 10⁻¹⁶ Ω m² in the ab plane and 50.1 along c, with a harmonic mean of 66.7.", "The remaining notes are on the crystal's structure and ground state.", "The crystal lies 41 meV per atom above another structure of this formula, one from the Materials Project in space group Pnma.", "In its magnetic order, a distortion shifts atoms by up to 0.01 Å, which is averaged out in the structure that is given."]}, "run_times": {"this_property": ["Our DFT code, r²SCAN single point with band energies, 14 runs (18 atoms, 512 k-points, spin-polarised): from 2.3 min (bands at 48 k-points) to 7.7 min (bands at 320 k-points) on 16 vCPUs (Intel Xeon), summing to 73 min.", "BoltzTraP2, band interpolation and Boltzmann transport, 5 runs (18 atoms, 14 bands): from 4 s (48 irreducible k-points) to 26 s (2,207 irreducible k-points) on 4 vCPUs (Intel Xeon), summing to 47 s.", "Together these used 19 vCPU-hours."]}}